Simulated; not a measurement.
{"formula": "La2Sc2O5", "space_group": "Imma", "property": "relaxed structure and formation energy", "method": {"name": "r²SCAN", "program": "dft", "known_error": "On oxides and halides in our tests, it missed measured formation enthalpies by 0.07 eV per atom and volumes by 1% on average. Its competing phases and elements may have used any of our builds. Put on one zero, their energies agreed within 0.13 meV per atom in nine of ten, but about one magnetic run in fifty ended in another state."}, "notes": ["A learned potential took the relaxation's first steps, and DFT finished it. No distortion of lower symmetry was looked for, except any that an order of spins or orbitals brings, so the crystal may be unstable against one.", "The hull is built from a list of measured and predicted phases of these elements, in the same method. Most of those were relaxed by a learned potential and then loosely by DFT, which in a few left the potential's cell as it was.", "In our tests the cohesive energies of 22 transition metals missed by 0.4 eV per atom on average, and a compound carries its elements' errors in proportion.", "A label such as Sc1 counts that element's sites, in the structure's order.", "The formation energy is relative to double hcp La, hcp Sc (ferromagnetic in r²SCAN, unlike the real metal; the moments lower that metal by about 40 meV per Sc atom) and O₂ molecules.", "Our list of phases has no other structure of this formula, so none was compared.", "The relaxed crystal is itself among the listed phases, one from the Materials Project."], "caution": "Some of these results are doubtful; see the notes after them.", "values": {"formation_energy_eV_per_atom": -3.465, "energy_above_hull_meV_per_atom": 88, "cohesive_energy_eV_per_atom": 6.81, "band_gap_eV": 0.0, "states_at_fermi_level_per_eV_per_atom": 0.04, "unenhanced_sommerfeld_coefficient_mJ_per_K2_per_mol_of_atoms": 0.1, "density_g_per_cm3": 5.68, "volume_Å3_per_atom": 14.55, "magnetic_order": "none", "dimensions_of_bonding": 3, "is_polar": false, "nearest_neighbours_Å": {"Sc–O": 2.04, "La–O": 2.38}, "neighbours": {"La": "7 O at 2.38 to 2.90 Å and 8 Sc at 3.43 to 3.57 Å [3 more O at 3.28 to 3.36 Å]", "Sc1": "6 O (4 at 2.08 and 2 at 2.09 Å) [ScO₆ octahedron, angles 86 to 94°]", "Sc2": "4 O (2 at 2.04 and 2 at 2.10 Å) and 8 La (2 at 3.43, 4 at 3.46 and 2 at 3.53 Å)", "O1": "2 Sc at 2.10 Å (180° apart) and 4 La at 2.79 Å", "O2": "2 Sc at 2.08 Å (152° apart) and 2 La at 2.52 Å", "O3": "2 Sc at 2.04 and 2.09 Å (153° apart) and 3 La (1 at 2.38 and 2 at 2.90 Å)"}, "shortest_distances_of_other_pairs_Å": {"Sc–Sc": 3.88, "La–La": 3.93}, "lowest_mixture_of_other_formulas": [{"formula": "LaScO3", "space_group": "Pnma", "share_of_atoms": 0.741, "formation_energy_eV_per_atom": -3.833, "structure_is_from": "the Materials Project"}, {"formula": "Sc2O3", "space_group": "Ia-3", "share_of_atoms": 0.185, "formation_energy_eV_per_atom": -3.857, "structure_is_from": "the Materials Project"}, {"formula": "La", "share_of_atoms": 0.074}], "energy_above_that_mixture_meV_per_atom": 88}, "structure": {"cell": {"a": 5.679, "b": 16.075, "c": 5.738}, "sites": [["La", "8h", 0, 0.1278, 0.4915], ["Sc", "4a", 0, 0, 0], ["Sc", "4e", 0, 0.25, 0.9809], ["O", "4c", 0.25, 0.25, 0.25], ["O", "8g", 0.25, 0.0313, 0.25], ["O", "8h", 0, 0.1257, 0.9067]], "relaxed_in": "r²SCAN", "before_relaxation": {"source": "a calculated one from the Alexandria database", "space_group": "Imma", "cell": {"a": 5.722, "b": 16.161, "c": 5.765}, "sites": [["La", "8h", 0, 0.1288, 0.489], ["Sc", "4a", 0, 0, 0], ["Sc", "4e", 0, 0.25, 0.9782], ["O", "4c", 0.25, 0.25, 0.25], ["O", "8g", 0.25, 0.0341, 0.25], ["O", "8h", 0, 0.1257, 0.9001]]}}, "notes_on_the_results": {"notes": ["The states at the Fermi level are averaged over about 0.1 eV. Its bands overlap so little that this average may be what gives it most of them, so they and the Sommerfeld coefficient are only rough.", "Through its 7 O, La shares edges with 5 La and 6 Sc, and corners with 4 La and 2 Sc. Through its 6 O, Sc1 shares edges with 6 La, and corners with 2 La and 6 Sc (Sc–O–Sc 152 to 153°). Through its 4 O, Sc2 shares edges with 6 La, and corners with 2 La and 4 Sc (Sc–O–Sc 153 to 180°).", "No moments survive from a start with parallel spins.", "Any gap is under 0.05 eV, as the valence and conduction bands touch or nearly do.", "Its bands, in r²SCAN, touch or overlap only slightly, and that functional can close a real gap."]}, "run_times": {"relaxation_and_ground_state": ["The learned potential PET-MAD, first guess at the structure, which DFT may not use (18 atoms): 18 s on 4 vCPUs (AMD EPYC).", "r²SCAN single point, 5 runs (18 atoms): from 11 s (192 k-points) to 30 s (432 k-points) on 4 vCPUs, summing to 92 s.", "r²SCAN single point (18 atoms, 72 k-points, light settings): 4 s on 16 vCPUs (AMD EPYC).", "r²SCAN relaxation (18 atoms, 75 k-points, 6 steps): 15 s on 4 vCPUs (AMD EPYC 9R45).", "r²SCAN single point with band energies, 3 runs (18 atoms, 200 k-points): from 26 s (bands at 45 k-points) to 38 s (bands at 22 k-points) on 4 vCPUs, summing to 98 s.", "r²SCAN single point with band energies (18 atoms, 200 k-points, bands at 515 k-points): 4 s on one H100 GPU.", "Together these used 16 vCPU-minutes and 4 s of an H100."]}}